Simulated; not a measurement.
{"formula": "Cs2CuBr2Cl2", "space_group": "Cmce", "property": "relaxed structure and formation energy", "method": {"name": "r²SCAN+rVV10", "program": "dft"}, "notes": ["A learned potential took the relaxation's first steps, and DFT finished it. No distortion of lower symmetry was looked for, except any that an order of spins or orbitals brings, so the crystal may be unstable against one.", "The hull is built from a list of measured and predicted phases of these elements, in the same method. Most of those were relaxed by a learned potential and then loosely by DFT, which in a few left the potential's cell as it was.", "In our tests the cohesive energies of 22 transition metals missed by 0.4 eV per atom on average, and a compound carries its elements' errors in proportion.", "The formation energy is relative to bcc Cs, fcc Cu, solid Br₂ and Cl₂ molecules.", "Our list of phases has no other structure of this formula, so none was compared.", "Without a U, the gap in r²SCAN+rVV10 of a compound with moments on an open d shell can be several times too narrow.", "r²SCAN+rVV10 can choose the wrong magnetic order, or give one to a crystal that really has none."], "caution": "Some of these results are doubtful; see the notes after them.", "structure": {"cell": {"a": 16.803, "b": 7.388, "c": 7.388}, "sites": [["Cs", "8d", 0.364, 0, 0], ["Cu", "4a", 0, 0, 0], ["Br", "8d", 0.1493, 0, 0], ["Cl", "8f", 0, 0.2161, 0.2161]], "relaxed_in": "r²SCAN+rVV10", "before_relaxation": {"source": "a calculated one, made by putting other elements into a structure from the Materials Project or the Crystallography Open Database and relaxing it with the learned potential PET-OMat", "space_group": "Cmce", "cell": {"a": 17.227, "b": 7.64, "c": 7.642}, "sites": [["Cs", "8d", 0.366, 0, 0], ["Cu", "4a", 0, 0, 0], ["Br", "8d", 0.1483, 0, 0], ["Cl", "8f", 0, 0.2081, 0.2081]]}}, "values": {"formation_energy_eV_per_atom": -1.567, "energy_above_hull_meV_per_atom": 0, "cohesive_energy_eV_per_atom": 3.18, "band_gap_eV": 0.93, "gap_is_direct": false, "least_direct_gap_eV": 1.54, "density_g_per_cm3": 4.06, "volume_Å3_per_atom": 32.76, "magnetic_order": "ferromagnetic", "kind_of_order_is_decided_in_this_method": false, "net_moment_μB_per_formula_unit": 1.0, "dimensions_of_bonding": 3, "is_polar": false, "nearest_neighbours_Å": {"Cu–Cl": 2.26, "Cu–Br": 2.51, "Cs–Cl": 3.49}, "neighbours": {"Cs": "4 Cl at 3.49 Å and 5 Br (1 at 3.61 and 4 at 3.70 Å)", "Cu": "4 Cl (2 at 2.26 and 2 at 2.97 Å) and 2 Br at 2.51 Å [CuCl₄Br₂ octahedron, uneven bonds]", "Br": "1 Cu at 2.51 Å and 5 Cs (1 at 3.61 and 4 at 3.70 Å)", "Cl": "2 Cu at 2.26 and 2.97 Å (180° apart) and 4 Cs at 3.49 Å"}, "lowest_mixture_of_other_formulas": [{"formula": "CsCuBr2Cl", "space_group": "I4/mmm", "share_of_atoms": 0.476, "formation_energy_eV_per_atom": -1.239, "structure_is_from": "OQMD"}, {"formula": "Cs2CuCl4", "space_group": "Cmce", "share_of_atoms": 0.333, "formation_energy_eV_per_atom": -1.732, "structure_is_by_analogy": true}, {"formula": "CsBr", "space_group": "Pm-3m", "share_of_atoms": 0.191, "formation_energy_eV_per_atom": -2.06, "structure_is_from": "the Materials Project"}], "energy_above_that_mixture_meV_per_atom": -8}, "notes_on_the_results": {"notes": ["Another state ties with parallel spins, which are shown by convention.", "Through its 2 Br and 4 Cl, Cu shares corners with 4 Cu (Cu–Cl–Cu 180°). That count leaves out Cs.", "The Cs₂CuCl₄ in the mixture lies 13 meV per atom below a measured form, which is in space group Pnma (COD 4124510).", "The magnetic order is undecided, since the lowest states are too close to rank with confidence.", "The band gap runs from the top of the valence bands at the zone-boundary point k = (1, 0, 0) in the majority spin to the bottom of the conduction bands at a point near k = (0, 0.53, 0) in the other. The least direct gap within one spin lies at a point near k = (0, 0.59, 0). Here k is in the reciprocal axes of the conventional cell."], "on_the_method": {"known_error": "On compounds with a large volume per atom in our tests, it missed measured formation enthalpies by 0.06 eV per atom and volumes by 1.7% on average. Its competing phases and elements may have used any of our builds. Put on one zero, their energies agreed within 0.13 meV per atom in nine of ten, but about one magnetic run in fifty ended in another state."}}, "run_times": {"relaxation_and_ground_state": ["The learned potential PET-MAD, first guess at the structure, which DFT may not use (14 atoms): 13 s on 4 vCPUs (AMD EPYC).", "r²SCAN+rVV10 single point, 3 runs (14 atoms): from 11 s (36 k-points, light settings) to 21 s (3×3×3 k-mesh, spin-polarised) on 4 vCPUs (Intel Xeon), summing to 51 s.", "r²SCAN+rVV10 single point, 13 runs (spin-polarised): from 6 s (14 atoms, 36 k-points, light settings) to 21 s (14 atoms, 192 k-points) on 16 vCPUs, summing to 2.3 min.", "r²SCAN+rVV10 relaxation (14 atoms, 36 k-points, spin-polarised, 5 steps): 22 s on 16 vCPUs (Intel Xeon).", "r²SCAN+rVV10 single point with band energies, 3 runs (14 atoms, 96 k-points, spin-polarised): from 11 s (bands at 7 k-points) to 17 s (bands at 76 k-points) on 16 vCPUs (AMD EPYC), summing to 40 s.", "Together these used 58 vCPU-minutes."]}}